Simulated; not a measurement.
{"formula": "Bi2NbO5F", "space_group": "Pca2_1", "property": "infrared spectrum", "method": {"name": "r²SCAN, from the harmonic vibrations at Γ and the Born charges", "program": "dft", "known_error": "In our tests of r²SCAN on 200 measured infrared and Raman lines of 41 crystals, half of the frequencies were within 1.6% and nine in ten within 7%, soft ones worst, but no intensity was compared with a measurement."}, "notes": ["By symmetry, the optical modes are 27A2, seen in Raman spectra alone; and 26A1 + 26B1 + 26B2, seen in both Raman and infrared spectra.", "Only a few kinds of bond are examined in naming a mode's motion, so it may also stretch others.", "The lines are at their harmonic, transverse frequencies. Stability away from Γ wasn't calculated. Intensities are areas, averaged over directions and for a mole of the formula as it's written. A relative one has the largest as 100, and is null where symmetry forbids the line. Brackets give the direction of the field that is absorbed. Only the main shares of the kinetic energy are given.", "r²SCAN can greatly overstate the polar distortion of a salt of Pb or Bi, and the frequencies and the static permittivity may then be well off.", "The values leave out spin–orbit coupling.", "The remaining notes are on the crystal's structure and ground state.", "With spin–orbit coupling a gap in r²SCAN is usually too narrow, so it needn't be nearer the real one than the gap without."], "caution": "Some of these results are doubtful; see the notes after them.", "values": {"infrared_active_lines": 78, "strongest_line_cm-1": 127, "its_intensity_km_per_mol": 1998, "total_intensity_km_per_mol": 13233, "highest_polar_longitudinal_frequency_cm-1": 900, "lines": [{"frequency_cm-1": 19, "symmetry": "A2", "relative_intensity": null, "raman_active": true, "kinetic_energy": "Bi 51%, O 32%"}, {"frequency_cm-1": 24, "symmetry": "A1 (∥ c)", "relative_intensity": 0, "raman_active": true, "kinetic_energy": "Bi 96%"}, {"frequency_cm-1": 35, "symmetry": "B1 (∥ a)", "relative_intensity": 0, "raman_active": true, "kinetic_energy": "Bi 94%"}, {"frequency_cm-1": 39, "symmetry": "B1 (∥ a)", "relative_intensity": 0, "raman_active": true, "kinetic_energy": "O 40%, Bi 34%, F 17%"}, {"frequency_cm-1": 48, "symmetry": "A1 (∥ c)", "relative_intensity": 15, "raman_active": true, "kinetic_energy": "Nb 37%, Bi 29%, O 24%"}, {"frequency_cm-1": 50, "symmetry": "B2 (∥ b)", "relative_intensity": 0, "raman_active": true, "kinetic_energy": "Bi 37%, Nb 34%, O 24%"}, {"frequency_cm-1": 62, "symmetry": "B2 (∥ b)", "relative_intensity": 7, "raman_active": true, "kinetic_energy": "Bi 72%"}, {"frequency_cm-1": 62, "symmetry": "A2", "relative_intensity": null, "raman_active": true, "kinetic_energy": "Bi 75%, Nb 16%"}, {"frequency_cm-1": 67, "symmetry": "B2 (∥ b)", "relative_intensity": 0, "raman_active": true, "kinetic_energy": "Bi 88%"}, {"frequency_cm-1": 70, "symmetry": "B1 (∥ a)", "relative_intensity": 22, "raman_active": true, "kinetic_energy": "O 36%, Bi 27%, Nb 24%"}, {"frequency_cm-1": 70, "symmetry": "A2", "relative_intensity": null, "raman_active": true, "kinetic_energy": "Nb 45%, Bi 36%"}, {"frequency_cm-1": 72, "symmetry": "B2 (∥ b)", "relative_intensity": 0, "raman_active": true, "kinetic_energy": "Bi 68%, Nb 24%"}, {"frequency_cm-1": 74, "symmetry": "A2", "relative_intensity": null, "raman_active": true, "kinetic_energy": "Bi 98%"}, {"frequency_cm-1": 77, "symmetry": "A1 (∥ c)", "relative_intensity": 0, "raman_active": true, "kinetic_energy": "Bi 59%, Nb 21%, O 20%"}, {"frequency_cm-1": 77, "symmetry": "A2", "relative_intensity": null, "raman_active": true, "kinetic_energy": "Bi 76%"}, {"frequency_cm-1": 82, "symmetry": "B2 (∥ b)", "relative_intensity": 12, "raman_active": true, "kinetic_energy": "Bi 41%, O 31%, Nb 21%"}, {"frequency_cm-1": 88, "symmetry": "A1 (∥ c)", "relative_intensity": 0, "raman_active": true, "kinetic_energy": "Bi 89%"}, {"frequency_cm-1": 90, "symmetry": "B1 (∥ a)", "relative_intensity": 7, "raman_active": true, "kinetic_energy": "Bi 72%, Nb 18%"}, {"frequency_cm-1": 96, "symmetry": "B1 (∥ a)", "relative_intensity": 2, "raman_active": true, "kinetic_energy": "Bi 84%"}, {"frequency_cm-1": 99, "symmetry": "A2", "relative_intensity": null, "raman_active": true, "kinetic_energy": "Bi 90%"}, {"frequency_cm-1": 99, "symmetry": "A2", "relative_intensity": null, "raman_active": true, "kinetic_energy": "Bi 62%, O 24%"}, {"frequency_cm-1": 101, "symmetry": "A1 (∥ c)", "relative_intensity": 0, "raman_active": true, "kinetic_energy": "O 59%, Bi 28%"}, {"frequency_cm-1": 105, "symmetry": "B2 (∥ b)", "relative_intensity": 0, "raman_active": true, "kinetic_energy": "O 77%"}, {"frequency_cm-1": 106, "symmetry": "A2", "relative_intensity": null, "raman_active": true, "kinetic_energy": "Bi 96%"}, {"frequency_cm-1": 107, "symmetry": "A1 (∥ c)", "relative_intensity": 2, "raman_active": true, "kinetic_energy": "Bi 36%, O 34%, Nb 22%"}, {"frequency_cm-1": 127, "symmetry": "B1 (∥ a)", "relative_intensity": 100, "raman_active": true, "kinetic_energy": "O 46%, Nb 32%, F 15%"}, {"frequency_cm-1": 132, "symmetry": "A1 (∥ c)", "relative_intensity": 71, "raman_active": true, "kinetic_energy": "O 41%, F 29%, Nb 25%"}, {"frequency_cm-1": 138, "symmetry": "A2", "relative_intensity": null, "raman_active": true, "kinetic_energy": "O 63%, Nb 24%"}, {"frequency_cm-1": 140, "symmetry": "B2 (∥ b)", "relative_intensity": 0, "raman_active": true, "kinetic_energy": "O 70%, Nb 15%"}, {"frequency_cm-1": 148, "symmetry": "A1 (∥ c)", "relative_intensity": 18, "raman_active": true, "kinetic_energy": "O 42%, F 33%"}, {"frequency_cm-1": 149, "symmetry": "B1 (∥ a)", "relative_intensity": 0, "raman_active": true, "kinetic_energy": "Bi 76%"}, {"frequency_cm-1": 160, "symmetry": "A1 (∥ c)", "relative_intensity": 0, "raman_active": true, "kinetic_energy": "Bi 58%, O 33%"}, {"frequency_cm-1": 160, "symmetry": "B2 (∥ b)", "relative_intensity": 1, "raman_active": true, "kinetic_energy": "Bi 48%, O 20%, F 18%"}, {"frequency_cm-1": 162, "symmetry": "B1 (∥ a)", "relative_intensity": 2, "raman_active": true, "kinetic_energy": "Bi 90%"}, {"frequency_cm-1": 164, "symmetry": "B2 (∥ b)", "relative_intensity": 0, "raman_active": true, "kinetic_energy": "Bi 78%"}, {"frequency_cm-1": 167, "symmetry": "B2 (∥ b)", "relative_intensity": 0, "raman_active": true, "kinetic_energy": "Bi 65%"}, {"frequency_cm-1": 170, "symmetry": "A1 (∥ c)", "relative_intensity": 3, "raman_active": true, "kinetic_energy": "Bi 79%"}, {"frequency_cm-1": 179, "symmetry": "B1 (∥ a)", "relative_intensity": 6, "raman_active": true, "kinetic_energy": "F 35%, Nb 27%, O 24%"}, {"frequency_cm-1": 186, "symmetry": "A2", "relative_intensity": null, "raman_active": true, "kinetic_energy": "Nb 44%, F 34%, O 20%"}, {"frequency_cm-1": 193, "symmetry": "A1 (∥ c)", "relative_intensity": 7, "raman_active": true, "kinetic_energy": "O 52%, F 32%"}, {"frequency_cm-1": 198, "symmetry": "A1 (∥ c)", "relative_intensity": 14, "raman_active": true, "kinetic_energy": "O 80%, Bi 15%"}, {"frequency_cm-1": 200, "symmetry": "B2 (∥ b)", "relative_intensity": 0, "raman_active": true, "kinetic_energy": "F 62%, O 30%"}, {"frequency_cm-1": 202, "symmetry": "B1 (∥ a)", "relative_intensity": 1, "raman_active": true, "kinetic_energy": "O 49%, F 26%, Bi 16%"}, {"frequency_cm-1": 202, "symmetry": "A2", "relative_intensity": null, "raman_active": true, "kinetic_energy": "O 48%, F 31%, Nb 16%"}, {"frequency_cm-1": 212, "symmetry": "B1 (∥ a)", "relative_intensity": 9, "raman_active": true, "kinetic_energy": "O 48%, Nb 35%"}, {"frequency_cm-1": 221, "symmetry": "A2", "relative_intensity": null, "raman_active": true, "kinetic_energy": "O 62%, F 23%"}, {"frequency_cm-1": 225, "symmetry": "B2 (∥ b)", "relative_intensity": 5, "raman_active": true, "kinetic_energy": "O 75%, F 24%"}, {"frequency_cm-1": 228, "symmetry": "B1 (∥ a)", "relative_intensity": 27, "raman_active": true, "kinetic_energy": "O 75%"}, {"frequency_cm-1": 229, "symmetry": "A1 (∥ c)", "relative_intensity": 10, "raman_active": true, "kinetic_energy": "O 68%, F 22%"}, {"frequency_cm-1": 236, "symmetry": "A2", "relative_intensity": null, "raman_active": true, "kinetic_energy": "F 46%, O 43%"}, {"frequency_cm-1": 240, "symmetry": "B2 (∥ b)", "relative_intensity": 0, "raman_active": true, "kinetic_energy": "O 67%, F 25%"}, {"frequency_cm-1": 242, "symmetry": "A1 (∥ c)", "relative_intensity": 0, "raman_active": true, "kinetic_energy": "O 72%, F 22%"}, {"frequency_cm-1": 242, "symmetry": "B1 (∥ a)", "relative_intensity": 1, "raman_active": true, "kinetic_energy": "O 77%"}, {"frequency_cm-1": 255, "symmetry": "A1 (∥ c)", "relative_intensity": 2, "raman_active": true, "kinetic_energy": "O 95%"}, {"frequency_cm-1": 265, "symmetry": "B2 (∥ b)", "relative_intensity": 2, "raman_active": true, "kinetic_energy": "O 94%"}, {"frequency_cm-1": 267, "symmetry": "A2", "relative_intensity": null, "raman_active": true, "kinetic_energy": "O 87%"}, {"frequency_cm-1": 281, "symmetry": "B2 (∥ b)", "relative_intensity": 0, "raman_active": true, "kinetic_energy": "O 99%"}, {"frequency_cm-1": 293, "symmetry": "B1 (∥ a)", "relative_intensity": 0, "raman_active": true, "kinetic_energy": "O 91%"}, {"frequency_cm-1": 312, "symmetry": "B1 (∥ a)", "relative_intensity": 9, "raman_active": true, "kinetic_energy": "O 61%, F 34%"}, {"frequency_cm-1": 325, "symmetry": "A2", "relative_intensity": null, "raman_active": true, "kinetic_energy": "O 86%"}, {"frequency_cm-1": 325, "symmetry": "B2 (∥ b)", "relative_intensity": 43, "raman_active": true, "kinetic_energy": "Nb 48%, O 29%, F 21%"}, {"frequency_cm-1": 326, "symmetry": "A1 (∥ c)", "relative_intensity": 2, "raman_active": true, "kinetic_energy": "O 86%"}, {"frequency_cm-1": 330, "symmetry": "A2", "relative_intensity": null, "raman_active": true, "kinetic_energy": "O 93%"}, {"frequency_cm-1": 334, "symmetry": "A1 (∥ c)", "relative_intensity": 6, "raman_active": true, "kinetic_energy": "O 85%"}, {"frequency_cm-1": 334, "symmetry": "B1 (∥ a)", "relative_intensity": 0, "raman_active": true, "kinetic_energy": "O 82%"}, {"frequency_cm-1": 335, "symmetry": "A2", "relative_intensity": null, "raman_active": true, "kinetic_energy": "O 78%"}, {"frequency_cm-1": 340, "symmetry": "A1 (∥ c)", "relative_intensity": 7, "raman_active": true, "kinetic_energy": "O 54%, Nb 38%"}, {"frequency_cm-1": 341, "symmetry": "B1 (∥ a)", "relative_intensity": 3, "raman_active": true, "kinetic_energy": "F 64%, O 29%"}, {"frequency_cm-1": 343, "symmetry": "B2 (∥ b)", "relative_intensity": 3, "raman_active": true, "kinetic_energy": "O 74%, F 17%"}, {"frequency_cm-1": 344, "symmetry": "A1 (∥ c)", "relative_intensity": 4, "raman_active": true, "kinetic_energy": "O 89%"}, {"frequency_cm-1": 350, "symmetry": "A2", "relative_intensity": null, "raman_active": true, "kinetic_energy": "F 69%, O 28%"}, {"frequency_cm-1": 351, "symmetry": "B2 (∥ b)", "relative_intensity": 16, "raman_active": true, "kinetic_energy": "O 41%, Nb 41%, F 18%"}, {"frequency_cm-1": 354, "symmetry": "A1 (∥ c)", "relative_intensity": 4, "raman_active": true, "kinetic_energy": "O 85%"}, {"frequency_cm-1": 374, "symmetry": "A1 (∥ c)", "relative_intensity": 0, "raman_active": true, "kinetic_energy": "O 95%"}, {"frequency_cm-1": 380, "symmetry": "A2", "relative_intensity": null, "raman_active": true, "kinetic_energy": "Nb 69%, O 23%"}, {"frequency_cm-1": 382, "symmetry": "B1 (∥ a)", "relative_intensity": 3, "raman_active": true, "kinetic_energy": "Nb 64%, O 23%"}, {"frequency_cm-1": 394, "symmetry": "A1 (∥ c)", "relative_intensity": 0, "raman_active": true, "kinetic_energy": "F 62%, O 33%"}, {"frequency_cm-1": 399, "symmetry": "B2 (∥ b)", "relative_intensity": 4, "raman_active": true, "kinetic_energy": "O 57%, F 30%"}, {"frequency_cm-1": 426, "symmetry": "A2", "relative_intensity": null, "raman_active": true, "kinetic_energy": "O 98%"}, {"frequency_cm-1": 426, "symmetry": "B1 (∥ a)", "relative_intensity": 0, "raman_active": true, "kinetic_energy": "O 98%"}, {"frequency_cm-1": 430, "symmetry": "B1 (∥ a)", "relative_intensity": 0, "raman_active": true, "kinetic_energy": "O 98%"}, {"frequency_cm-1": 432, "symmetry": "B1 (∥ a)", "relative_intensity": 2, "raman_active": true, "kinetic_energy": "O 99%"}, {"frequency_cm-1": 446, "symmetry": "A1 (∥ c)", "relative_intensity": 12, "raman_active": true, "kinetic_energy": "O 56%, F 29%, Nb 15%"}, {"frequency_cm-1": 463, "symmetry": "B2 (∥ b)", "relative_intensity": 0, "raman_active": true, "kinetic_energy": "O 95%"}, {"frequency_cm-1": 473, "symmetry": "A2", "relative_intensity": null, "raman_active": true, "kinetic_energy": "O 100%"}, {"frequency_cm-1": 479, "symmetry": "A2", "relative_intensity": null, "raman_active": true, "kinetic_energy": "O 99%"}, {"frequency_cm-1": 479, "symmetry": "B2 (∥ b)", "relative_intensity": 0, "raman_active": true, "kinetic_energy": "O 98%"}, {"frequency_cm-1": 512, "symmetry": "B2 (∥ b)", "relative_intensity": 13, "raman_active": true, "kinetic_energy": "O 92%", "motion": "stretches Nb–O"}, {"frequency_cm-1": 533, "symmetry": "B1 (∥ a)", "relative_intensity": 14, "raman_active": true, "kinetic_energy": "O 96%"}, {"frequency_cm-1": 535, "symmetry": "A2", "relative_intensity": null, "raman_active": true, "kinetic_energy": "O 97%", "motion": "stretches Nb–O"}, {"frequency_cm-1": 535, "symmetry": "B1 (∥ a)", "relative_intensity": 51, "raman_active": true, "kinetic_energy": "O 98%", "motion": "stretches Nb–O"}, {"frequency_cm-1": 538, "symmetry": "A1 (∥ c)", "relative_intensity": 59, "raman_active": true, "kinetic_energy": "O 92%", "motion": "stretches Nb–O"}, {"frequency_cm-1": 548, "symmetry": "B2 (∥ b)", "relative_intensity": 3, "raman_active": true, "kinetic_energy": "O 90%", "motion": "stretches Nb–O"}, {"frequency_cm-1": 550, "symmetry": "A2", "relative_intensity": null, "raman_active": true, "kinetic_energy": "O 97%"}, {"frequency_cm-1": 557, "symmetry": "B1 (∥ a)", "relative_intensity": 5, "raman_active": true, "kinetic_energy": "O 94%"}, {"frequency_cm-1": 558, "symmetry": "A2", "relative_intensity": null, "raman_active": true, "kinetic_energy": "O 96%"}, {"frequency_cm-1": 572, "symmetry": "B2 (∥ b)", "relative_intensity": 0, "raman_active": true, "kinetic_energy": "O 94%"}, {"frequency_cm-1": 595, "symmetry": "B2 (∥ b)", "relative_intensity": 0, "raman_active": true, "kinetic_energy": "O 88%", "motion": "stretches Nb–O"}, {"frequency_cm-1": 596, "symmetry": "A1 (∥ c)", "relative_intensity": 6, "raman_active": true, "kinetic_energy": "O 88%", "motion": "stretches Nb–O"}, {"frequency_cm-1": 644, "symmetry": "A2", "relative_intensity": null, "raman_active": true, "kinetic_energy": "O 86%", "motion": "stretches Nb–O"}, {"frequency_cm-1": 648, "symmetry": "B1 (∥ a)", "relative_intensity": 5, "raman_active": true, "kinetic_energy": "O 87%", "motion": "stretches Nb–O"}, {"frequency_cm-1": 752, "symmetry": "B2 (∥ b)", "relative_intensity": 32, "raman_active": true, "kinetic_energy": "O 89%", "motion": "stretches Nb–O"}, {"frequency_cm-1": 806, "symmetry": "A1 (∥ c)", "relative_intensity": 0, "raman_active": true, "kinetic_energy": "O 86%", "motion": "stretches Nb–O"}, {"frequency_cm-1": 899, "symmetry": "B1 (∥ a)", "relative_intensity": 0, "raman_active": true, "kinetic_energy": "O 99%", "motion": "stretches Nb–O"}, {"frequency_cm-1": 899, "symmetry": "A2", "relative_intensity": null, "raman_active": true, "kinetic_energy": "O 99%", "motion": "stretches Nb–O"}]}, "structure": {"cell": {"a": 5.422, "b": 16.678, "c": 5.421}, "sites": [["Bi", "4a", 0.0035, 0.0757, 0], ["Bi", "4a", 0.0241, 0.5769, 0.463], ["Nb", "4a", 0.0099, 0.7495, 0.0049], ["O", "4a", 0.0726, 0.6399, 0.0295], ["O", "4a", 0.2129, 0.7818, 0.3066], ["O", "4a", 0.219, 0.2495, 0.2388], ["O", "4a", 0.2397, 0.5005, 0.733], ["O", "4a", 0.2486, 0.9963, 0.7582], ["F", "4a", 0.0476, 0.1205, 0.5166]], "relaxed_in": "r²SCAN", "starting_structure": "a calculated one from the Alexandria database"}, "ground_state": {"method": "r²SCAN", "program": "dft", "energy_above_hull_meV_per_atom": 0, "magnetic_order": "none"}, "notes_on_the_results": {"notes": ["The Born charges, as means over directions and each element's atoms, are 4.55 for Bi, 7.57 for Nb, −2.95 for O and −1.94 for F. A line's dipole needn't follow from the mean Born charges, since their principal values run from 3.36 to 5.26 for Bi, from −6.89 to −1.34 for O and from −2.54 to −1.59 for F.", "The lowest vibration at Γ, at 19 cm⁻¹, is too near zero to tell whether the crystal would distort.", "The remaining notes are on the crystal's structure and ground state.", "The ground state's band edges weren't searched for again with spin–orbit coupling, so its gap with that may be too wide.", "Without spin–orbit coupling, a wide gap in r²SCAN of an oxide of Bi is typically within about 10% of the measured edge of absorption."]}, "run_times": {"this_property": ["r²SCAN DFPT Γ-point phonons, permittivity and Born charges with their ground state (36 atoms, 32 k-points, further k-points of its own for the field's response): 10 min on 16 vCPUs (Intel Xeon).", "r²SCAN DFPT Γ-point phonons with their ground state (36 atoms, 120 k-points): 8.3 min on 16 vCPUs (AMD EPYC).", "Together these used 5.0 vCPU-hours."]}}